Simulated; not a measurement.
{"series": "Ru(CH3C(O)CHC(CH2)O)*, on the clean faces of conductors", "what_changes": "the face", "about": "These values are gathered from the members' own records, and the series may have further members that aren't given here. A pair of members is compared in the methods that have both. The methods disagree on it if two put it in opposite orders, each by more than any stated margin, and it's otherwise too close to tell if one is within that margin. Signs are counted likewise. A percentage is null where the mean size is within the margin. Agreement between methods doesn't show that they're right.", "quantities": [{"quantity": "the energy of Ru(solid) + 5 CH4(g) + 2 H2O(g) → Ru(CH3C(O)CHC(CH2)O)* + 9 H2(g), in eV", "methods_and_checks": ["Plane-wave PAW DFT. rev-vdW-DF2 made the structures and vibrations, from starts that learned potentials proposed, and r²SCAN+rVV10, optB88-vdW and RPBE are single points on those structures. optB88-vdW is close kin to rev-vdW-DF2, so their agreement shows little, and RPBE has no dispersion, so it binds large fragments too weakly. A star marks what is adsorbed. Each fragment is alone in its cell on a clean face, where a film that grows is crowded and rough. Energies are electronic, with no zero-point energy unless they say so. Against 9 binding energies of H, O and small molecules on Ru, Rh and Ir, derived from measurements, the mean absolute error was 0.33 eV (29% of the mean size) in rev-vdW-DF2, 0.49 (43%) in r²SCAN+rVV10, 0.33 (29%) in optB88-vdW and 0.29 (25%) in RPBE. In rev-vdW-DF2, all of them were too strong. RPBE's error is mostly that of NH₃ and two alkanes, which it binds too weakly or not at all. In rev-vdW-DF2, 7 differences between them of over 0.2 eV (0.61 on average) were 25% off, and 100% had the right sign. So rev-vdW-DF2 missed our pass mark (0.2 eV and 25%, with differences under 50% off and 85% right in sign). Trends between faces are barely tested. No measured case had a halogen, a precursor or a large ligand, or was on Mo or a compound. In all 26 whole reactions that were checked against tabulated enthalpies (of metal halides, carbonyls and RuO₄), all four methods put the way from the gaseous precursor to the film too far uphill, by a mean 1.6 to 1.9 eV a molecule (47% to 57% of the mean size). Their spread doesn't show this error, and how it's shared among the steps is unknown."], "members": [{"member": "Ru(0001)", "rev-vdW-DF2": 5.01, "r²SCAN+rVV10": 5.39, "optB88-vdW": 4.81, "RPBE": 7.38}, {"member": "Ru(10-11)", "rev-vdW-DF2": 4.19, "r²SCAN+rVV10": 4.56, "optB88-vdW": 4.1, "RPBE": 6.65}, {"member": "Ru(10-15)", "rev-vdW-DF2": 3.36, "r²SCAN+rVV10": 3.71, "optB88-vdW": 3.23, "RPBE": 5.78}, {"member": "RuAl(110)", "rev-vdW-DF2": 5.09, "r²SCAN+rVV10": 5.58, "optB88-vdW": 5.01, "RPBE": 7.49}], "agreement": {"margin": 0.05, "all methods but RPBE": {"on_each_member's_sign": {"agree": 4, "disagree": 0}, "on_each_pair's_order": {"agree": 6, "disagree": 0}}, "all methods": {"on_each_member's_sign": {"agree": 4, "disagree": 0}, "on_each_pair's_order": {"agree": 6, "disagree": 0}}, "r²SCAN+rVV10 against rev-vdW-DF2": {"on_each_member's_sign": {"agree": 4, "disagree": 0}, "on_each_pair's_order": {"agree": 6, "disagree": 0}, "mean_difference": 0.397, "mean_absolute_difference_as_percent_of_the_mean_size": 9.0, "mean_absolute_difference_in_changes_between_members_as_percent_of_their_mean_size": 7.2}, "optB88-vdW against rev-vdW-DF2": {"on_each_member's_sign": {"agree": 4, "disagree": 0}, "on_each_pair's_order": {"agree": 6, "disagree": 0}, "mean_difference": -0.125, "mean_absolute_difference_as_percent_of_the_mean_size": 2.8, "mean_absolute_difference_in_changes_between_members_as_percent_of_their_mean_size": 6.7}, "RPBE against rev-vdW-DF2": {"on_each_member's_sign": {"agree": 4, "disagree": 0}, "on_each_pair's_order": {"agree": 6, "disagree": 0}, "mean_difference": 2.41, "mean_absolute_difference_as_percent_of_the_mean_size": 54.7, "mean_absolute_difference_in_changes_between_members_as_percent_of_their_mean_size": 4.8}}}]}